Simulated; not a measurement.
{"formula": "CsSnBO3", "space_group": "P2_13", "property": "electric field gradients and quadrupole couplings", "method": {"name": "r²SCAN", "program": "dft", "known_error": "In our tests on 74 crystals, 83 quadrupole couplings of various elements lay typically 10% from the measured ones, and within 25% four times in five, though small ones can be far off."}, "notes": ["The gradients are for atoms at rest. Vzz is the tensor's principal value of largest size. A coupling is the size of eQVzz/h, for the isotope's tabulated quadrupole moment Q (Stone, IAEA, INDC(NDS)-0833, 2021).", "Spin–orbit coupling is left out, which can move the gradients at and beside Sn. In our tests it moved some heavy elements' by next to nothing, and Bi's in Bi₂Se₃ by over half.", "The remaining notes are on the crystal's structure and ground state.", "The gap in r²SCAN is typically 20 to 30% too narrow, by our tests."], "values": {"sites": {"Cs": {"Vzz_1e21_V_per_m2": 6.72, "asymmetry": 0.0, "isotope": "133Cs", "quadrupole_coupling_size_MHz": 0.557, "highest_NQR_line_MHz": 0.119}, "Sn": {"Vzz_1e21_V_per_m2": -26.2, "asymmetry": 0.0}, "B": {"Vzz_1e21_V_per_m2": 2.59, "asymmetry": 0.0, "Vzz_axis": "along ⟨111⟩", "isotope": "11B", "quadrupole_coupling_size_MHz": 2.54, "highest_NQR_line_MHz": 1.27}, "O": {"Vzz_1e21_V_per_m2": 5.82, "asymmetry": 0.38, "isotope": "17O", "quadrupole_coupling_size_MHz": 3.6, "highest_NQR_line_MHz": 1.05}}}, "structure": {"cell": {"a": 7.98}, "sites": [["Cs", "4a", 0.3153, 0.3153, 0.3153], ["Sn", "4a", 0.7003, 0.7003, 0.7003], ["B", "4a", 0.0728, 0.0728, 0.0728], ["O", "12b", 0.0219, 0.7114, 0.4679]], "relaxed_in": "r²SCAN", "starting_structure": "a guess, made by putting other elements into another crystal's structure, and relaxing or resizing it with learned potentials"}, "ground_state": {"method": "r²SCAN", "program": "dft", "energy_above_hull_meV_per_atom": 0, "magnetic_order": "none"}, "notes_on_the_results": {"notes": ["Among the atoms of B, Vzz lies along 4 different directions.", "By Löwdin's projections, B's p orbital along the axis of Vzz holds 0.57 electrons, and the two across it 0.64 each on average. These counts move charge from anions to cations, so they compare only between sites with like neighbours, and to about 0.03 electron. In our tests an imbalance of under 0.2 electron followed the gradient poorly."]}, "run_times": {"this_property": ["r²SCAN single point with electric field gradients (24 atoms, 5×5×5 k-mesh): 21 s on 4 vCPUs (AMD EPYC).", "r²SCAN single point (24 atoms, 5×5×5 k-mesh): 33 s on 4 vCPUs (AMD EPYC).", "Together these used 3.6 vCPU-minutes."]}}